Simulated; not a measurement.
{"film": "amorphous In–Zn oxide (In:Zn = 1:1)", "defect": "one H in an oxygen vacancy", "method": "Plane-wave PAW DFT in VASP 6.6.1, with the potentials In_d, Ga_d_GW, Zn, O and H, at 450 eV, in a periodic amorphous cell of about 72 metal atoms, made self-consistent at the one k-point (¼, ¼, ¼). Each run begins with a rough one in PBEsol, which in a charged cell gives a BRMIX warning, as it starts from neutral atoms. Every run is a single point at a structure that r²SCAN relaxed in our DFT code, in a cell that a learned potential had quenched. A defect's structure is a minimum from a search about one site. It needn't be the lowest there, nor its charge the stable one. The cell has one defect for about 100 O, and a uniform background cancels any charge. Its O are matched to the perfect film's by the least movement, which also names any vacant site, and a distance from the defect is from the nearest of that site and its H. r²SCAN and LAK are meta-GGAs, and HSE06 is a screened hybrid. A quadrupole coupling, as NMR sees it, is C_Q = eQV_zz/h, where V_zz is the largest principal value in size of the electric field gradient at the nucleus, with the atoms at rest and no spin. η is that tensor's asymmetry, from 0 to 1, and near 1 the sign of C_Q means little. Q is 2.85783 for ²H, −25.58 for ¹⁷O, 772 for ¹¹⁵In, 107 for ⁷¹Ga and 122 for ⁶⁷Zn, in mb (Pyykkö, Mol. Phys. 116, 1328, 2018), the last good to 8%. The cores are frozen, so their polarisation is left out. The atoms described are any H, any hydroxyl's O, the nearest metal to any H on metal and, where electrons are trapped, the nearby metal or pair of metals whose spheres gain most s electrons in r²SCAN. Beside an H, those must also match the metals that hold the electrons in our DFT code. If that leaves no O or no metal, the most changed one is added, which is that within 4 Å whose 1s level the defect moves most, up or down. In, Ga and Zn count as bonded to O within 2.65, 2.35 and 2.5 Å, and to H within 2.45, 2.2 and 2.25, and H to O within 1.3.", "film's_making": "The film is modelled by 7 cubic, periodic and stoichiometric cells of 162 atoms, with no surface and no hydrogen of their own. A learned potential cooled each from a melt, at 10 K/ps from 1,900 to 700 K, at no pressure. 5 more of this film's cells were dropped for beginning to crystallise. r²SCAN relaxed the cells to zero pressure, though a cube keeps a shear stress of about 1 GPa, and aged them: it put a vacancy (neutral, and +2) or a proton at each O, or a hydride beside each metal atom, relaxed, undid that and relaxed again, and kept any form that was over 0.04 eV lower with no O–O or metal–metal bond. A wider search can still find lower ones. A sputtered or ALD film isn't made so, and its structure may differ.", "known_errors": "Against PySCF's r²SCAN with all electrons in 11 small molecules, the gradients at In, Ga and Zn were on average 10 to 12% too small with the usual potentials, and 2 to 4% with semicore ones, which free the next s and p shells. With either they were about 4% too small at O, and 3% too large at H. In four cells of amorphous InGaZnO₄, semicore potentials raised In's by 10%, Ga's by 9% and Zn's by 4%. No value here is corrected for that. In five defects' cells with the usual potentials, a cutoff of 600 eV or four k-points moved an element's in r²SCAN by under 1% on average. No larger cell was tried, and no second code has repeated a film.", "lab_check": "Against seven measured couplings of Zn, Ga and O in crystalline oxides and hydroxides, r²SCAN's median miss was 20%, which misses our bar of 15%, LAK's 20% and HSE06's 18%. r²SCAN's were 20 to 26% too small at three Ga, 43% at the one Zn, and up to 17% too large at three O. With semicore potentials, which we tried afterwards, its median miss was 18%. We found none at In or H, or in a film.", "series": "Quadrupole couplings: single H atoms in oxygen vacancies in amorphous In–Zn oxide (In:Zn = 1:1)", "cell": {"name": "cell 6, site 148", "atoms_with_no_defect": "In36 Zn36 O90", "side_Å": 12.78, "film's_density_g/cm³": 6.32}, "charge": "−1", "hydrogen_is": "H on metal", "metals_about_the_vacant_site_in_the_perfect_film": "In2Zn2", "atoms_within_4_Å_of_the_defect_or_described_below,_by_their_numbers_in_this_cell,_xyz_in_Å": "the vacant site: -2.09 1.44 -3.17; H 161: 0.00 0.00 0.00; Zn 40: -2.38 1.00 -1.70; Zn 43: -0.48 -0.77 1.40; In 0: -3.72 1.48 -3.91; In 5: 0.89 1.46 -0.88; O 156: -0.59 0.54 -2.19; O 98: 1.10 1.34 1.64; O 105: -0.71 -2.38 0.23; In 32: -0.20 -1.62 -1.89; In 9: 0.15 1.00 -4.21; O 159: -0.53 2.86 -5.04; O 80: 1.95 -1.23 -1.70; O 114: -1.95 0.41 2.17; O 76: -3.41 -0.67 -4.82; In 11: -3.70 3.63 -1.65; O 85: -2.20 2.62 -0.27; Zn 69: -0.58 1.72 2.62; O 84: -3.63 2.42 -5.80; Zn 42: -1.22 4.44 -4.09; O 131: -2.08 4.61 -2.39; Zn 39: -2.65 -1.92 -0.11; Zn 58: -1.59 -1.26 -4.98; O 72: -0.92 0.30 -6.04; Zn 49: 2.04 -0.01 2.63; O 118: 0.39 -1.15 3.14; O 107: -3.48 -0.09 -0.42; O 122: -4.76 3.60 -3.51; Zn 62: -1.69 2.16 6.25; O 73: 1.25 2.41 -2.95; O 119: -5.41 0.34 -3.00; O 133: 3.02 1.45 -1.06; O 153: 0.75 3.46 -0.26; O 130: -2.36 -2.01 -2.08; O 78: 0.15 -1.29 -3.99; O 152: 3.42 -0.58 1.34; In 13: -4.41 -1.66 -3.10; In 3: -3.45 1.46 1.00", "about_this_form": ["Its H is bonded as at charge +1, and metals nearby trap the two further electrons. Except in Ga-rich films with no In, such forms nearly always lie over their site's form at +1 in HSE06, even with the Fermi level at the conduction edge."], "nuclei": [{"nucleus": "²H of atom 161", "is": "an H on metal", "neighbours_(and_how_many_O_each_metal_has)": "Zn at 1.66 Å (3 O), In at 1.92 Å (5 O); nearest O at 2.33 and 2.38 Å", "C_Q_MHz": {"r²SCAN": 0.07, "LAK": 0.072, "HSE06": 0.073}, "η": {"r²SCAN": 0.26, "LAK": 0.26, "HSE06": 0.24}}, {"nucleus": "¹⁷O of atom 98", "is": "the most changed O within 4 Å", "neighbours_(and_how_many_O_each_metal_has)": "Zn at 1.92 Å (4 O), Zn at 1.98 Å (4 O), In at 2.12 Å (5 O), In at 2.53 Å (5 O)", "from_the_defect_Å": 2.38, "in_the_perfect_film": "Zn at 1.96 Å (4 O), Zn at 2.02 Å (4 O), In at 2.24 Å (5 O), In at 2.26 Å (6 O)", "moved_from_there_Å": 0.15, "in_the_perfect_film_in_r²SCAN": {"C_Q_MHz": -1.43, "η": 0.24}, "C_Q_MHz": {"r²SCAN": 2.76, "LAK": 2.68, "HSE06": 2.79}, "η": {"r²SCAN": 0.58, "LAK": 0.53, "HSE06": 0.65}}, {"nucleus": "⁶⁷Zn of atom 43", "is": "the nearest metal to an H on metal", "neighbours": "O at 1.99, 2.01 and 2.03 Å; H at 1.66 Å; nearest metal Zn at 2.77 Å", "from_the_defect_Å": 1.66, "in_the_perfect_film": "O at 2.00, 2.02, 2.04 and 2.08 Å; nearest metal Zn at 2.76 Å", "moved_from_there_Å": 0.12, "in_the_perfect_film_in_r²SCAN": {"C_Q_MHz": 24.9, "η": 0.35}, "C_Q_MHz": {"r²SCAN": 20.2, "LAK": 20.7, "HSE06": 20.5}, "η": {"r²SCAN": 0.77, "LAK": 0.77, "HSE06": 0.78}}, {"nucleus": "¹¹⁵In of atom 0", "is": "a metal with a share of the trapped electrons", "neighbours": "O at 2.12, 2.23, 2.36 and 2.39 Å; nearest metal Zn at 2.63 Å", "from_the_defect_Å": 1.79, "in_the_perfect_film": "O at 2.08, 2.10, 2.15, 2.24 and 2.26 Å; nearest metal Zn at 2.96 Å", "moved_from_there_Å": 0.34, "s_electrons_gained_in_r²SCAN": 0.17, "in_the_perfect_film_in_r²SCAN": {"C_Q_MHz": -140, "η": 0.95}, "C_Q_MHz": {"r²SCAN": -319, "LAK": -329, "HSE06": -340}, "η": {"r²SCAN": 0.53, "LAK": 0.53, "HSE06": 0.53}}, {"nucleus": "⁶⁷Zn of atom 40", "is": "a metal with a share of the trapped electrons", "neighbours": "O at 1.92, 2.00 and 2.16 Å; nearest metal In at 2.63 Å", "from_the_defect_Å": 1.57, "in_the_perfect_film": "O at 1.87, 1.95, 1.97 and 2.19 Å; nearest metal In at 2.86 Å", "moved_from_there_Å": 0.44, "s_electrons_gained_in_r²SCAN": 0.04, "in_the_perfect_film_in_r²SCAN": {"C_Q_MHz": 27.7, "η": 0.84}, "C_Q_MHz": {"r²SCAN": 20.6, "LAK": 21.5, "HSE06": 21.4}, "η": {"r²SCAN": 0.91, "LAK": 0.8, "HSE06": 0.85}}], "other_atoms_within_4_Å": {"columns": "the atom (and its neighbours), its distance from the defect in Å, C_Q in MHz in the perfect film in r²SCAN, the same here in r²SCAN, LAK and HSE06, and η here in r²SCAN", "rows": ["In 5 (5 O and 1 H, was 5 O) 1.92 -167 -195 -192 -204 0.15", "O 156 (In3Zn, was In2Zn2) 2.01 1.64 -0.89 -0.86 -0.88 0.37", "O 105 (In2Zn2) 2.49 -2.88 -2.62 -2.45 -2.76 0.66", "In 32 (6 O) 2.50 96 116 114 121 0.34", "In 9 (6 O) 2.51 242 118 117 126 0.31", "O 159 (InZn3) 2.81 1.87 2.03 1.87 2.16 0.58", "O 80 (In3Zn) 2.87 -1.56 -1.80 -1.59 -2.00 0.45", "O 114 (InZn3) 2.94 2.81 2.71 2.53 2.81 0.53", "O 76 (In3Zn) 2.99 2.59 -2.57 -2.47 -2.75 0.71", "In 11 (5 O) 3.12 314 250 244 265 0.54", "O 85 (In3Zn) 3.13 -3.57 -3.94 -3.75 -4.05 0.80", "Zn 69 (4 O) 3.19 19.2 16.8 17.2 17.1 0.16", "O 84 (In2Zn2) 3.20 1.62 1.62 1.48 1.70 0.57", "Zn 42 (4 O) 3.26 23.8 19.6 19.9 19.8 0.45", "O 131 (InZn2) 3.26 4.88 4.88 4.46 5.11 0.11", "Zn 39 (4 O) 3.28 31.2 31.5 32.2 31.8 0.41", "Zn 58 (4 O) 3.29 20.7 27.4 28.0 27.8 0.42", "O 72 (In2Zn2) 3.30 -2.24 -2.13 -2.03 -2.29 0.45", "Zn 49 (4 O) 3.33 14.9 16.2 16.5 16.5 0.17", "O 118 (InZn3) 3.37 3.17 3.19 3.04 3.32 0.87", "O 107 (In2Zn2) 3.44 3.25 2.80 -2.62 2.96 0.95", "O 122 (In4) 3.45 -2.86 -3.00 -2.72 -3.21 0.69", "Zn 62 (5 O) 3.46 -16.6 -15.6 -16.0 -16.0 0.44", "O 73 (In3Zn2, was In3) 3.49 2.30 -0.51 -0.50 -0.55 0.66", "O 119 (In3Zn) 3.50 2.49 -1.74 -1.66 -1.79 0.76", "O 133 (In4) 3.51 1.94 2.42 2.28 2.53 0.24", "O 153 (In2Zn) 3.55 4.03 4.40 4.19 4.61 0.46", "O 130 (In2Zn2) 3.62 1.58 1.84 1.75 1.98 0.56", "O 78 (In2Zn3, was In2Zn2) 3.62 -1.50 0.87 0.89 0.81 0.61", "O 152 (In2Zn2) 3.72 2.79 2.86 2.64 3.04 0.20", "In 13 (6 O) 3.87 199 196 194 206 0.57", "In 3 (6 O) 3.88 144 158 157 166 0.45"]}, "run_times": ["r²SCAN ground state, with core levels and field gradients, in VASP, 2 runs (162 atoms): 517 to 580 s each on 16 vCPUs (AMD EPYC, Intel Xeon).", "LAK ground state, with core levels and field gradients, in VASP (162 atoms): 803 s on 16 vCPUs (Intel Xeon).", "HSE06 ground state, with core levels and field gradients, in VASP (162 atoms): 2,623 s on 16 vCPUs (Intel Xeon)."]}